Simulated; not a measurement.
{"formula": "Y3MoO6", "space_group": "R-3", "property": "relaxed structure and formation energy", "method": {"name": "r²SCAN+U (U = 2.7 eV on Mo)", "program": "our DFT code", "known_error": "On oxides and halides with a U in our tests, it missed measured formation enthalpies by 0.03 eV per atom and volumes by 1% on average. Its competing phases and elements may have used any of our builds. Put on one zero, their energies agreed within 0.13 meV per atom in nine of ten, but about one magnetic run in fifty ended in another state."}, "notes": ["The hull is built from a list of measured and predicted phases of these elements, in the same method. Most of those were relaxed by a learned potential and then loosely by DFT, which in a few left the potential's cell as it was.", "The energies of the metals with a U, and of O₂, F₂ and Cl₂, each have a shift that is fitted to measured formation enthalpies.", "A label such as Mo1 counts that element's sites, in the structure's order.", "The formation energy is relative to hcp Y (ferromagnetic in r²SCAN, unlike the real metal; the moments lower that metal by about 40 meV per Y atom), Mo's fitted energy and O₂'s fitted energy.", "Our list of phases has no other structure of this formula, so none was compared.", "In r²SCAN+U, our DFT code puts Mo₂O₃, of which our lists have no measured sample, 0.2 eV per Mo below a mixture of Mo and MoO₂, with the metal at its fitted energy. VASP, whose U acts on other orbitals, puts it 0.1 eV above. So the energy of a reaction in which trivalent Mo changes its valence is unsure by a few tenths of an eV per Mo, which can bear on the energy above the hull. The U also works against Mo–Mo bonds, and removes the pairs of MoO₂'s measured structure.", "Its gap is called direct or indirect in the zone of the magnetic cell, which is twice as large as the crystal's primitive cell and folds its bands.", "The gap in r²SCAN+U may be too narrow, but a U on Mo or W can also open a gap in a crystal that is really a metal.", "r²SCAN+U can choose the wrong magnetic order, or give one to a crystal that really has none."], "values": {"formation_energy_eV_per_atom": -3.468, "energy_above_hull_meV_per_atom": 0, "band_gap_eV": 3.35, "gap_is_direct": false, "least_direct_gap_eV": 3.39, "density_g_per_cm3": 5.35, "volume_Å3_per_atom": 14.22, "magnetic_order": "antiferromagnetic", "kind_of_order_is_decided_in_this_method": true, "net_moment_μB_per_formula_unit": 0.0, "dimensions_of_bonding": 3, "is_polar": false, "nearest_neighbours_Å": {"Mo–O": 2.13, "Y–O": 2.22}, "neighbours": {"Y": "6 O at 2.22 to 2.33 Å", "Mo1": "6 O at 2.13 Å [MoO₆ octahedron, angles 84 to 96°]", "Mo2": "6 O at 2.17 Å [MoO₆ octahedron, angles 82 to 98°]", "O1": "1 Mo at 2.17 Å and 3 Y (1 at 2.22, 1 at 2.32 and 1 at 2.33 Å)", "O2": "1 Mo at 2.13 Å and 3 Y (1 at 2.26, 1 at 2.27 and 1 at 2.29 Å)"}, "shortest_distances_of_other_pairs_Å": {"Y–Mo": 3.26, "Y–Y": 3.48}, "lowest_mixture_of_other_formulas": [{"formula": "Y2O3", "space_group": "Ia-3", "share_of_atoms": 0.5, "formation_energy_eV_per_atom": -3.96, "structure_is_from": "the Materials Project"}, {"formula": "YMoO3", "space_group": "Pnma", "share_of_atoms": 0.5, "formation_energy_eV_per_atom": -2.965, "structure_is_from": "the Materials Project"}], "energy_above_that_mixture_meV_per_atom": -6}, "structure": {"cell": {"a": 9.478, "c": 10.968}, "sites": [["Y", "18f", 0.041, 0.2665, 0.2057], ["Mo", "3a", 0, 0, 0], ["Mo", "3b", 0, 0, 0.5], ["O", "18f", 0.0266, 0.2121, 0.4039], ["O", "18f", 0.0279, 0.1859, 0.8767]], "relaxed_in": "r²SCAN+U (U = 2.7 eV on Mo)", "before_relaxation": {"source": "a calculated one from the Alexandria database", "space_group": "R-3", "cell": {"a": 9.578, "c": 11.098}, "sites": [["Y", "18f", 0.0408, 0.2663, 0.2061], ["Mo", "3a", 0, 0, 0], ["Mo", "3b", 0, 0, 0.5], ["O", "18f", 0.0269, 0.2133, 0.4037], ["O", "18f", 0.0279, 0.186, 0.8759]]}}, "notes_on_the_results": {"notes": ["DFT reaches this structure both by itself and after a learned potential has taken the relaxation's first steps. No distortion of lower symmetry was looked for, except any that an order of spins or orbitals brings, so the crystal may be unstable against one.", "Through its 6 O, Y shares edges with 4 Y and 2 Mo, and corners with 4 Y (Y–O–Y 122 to 127°) and 2 Mo. Through its 6 O, each Mo shares edges with 6 Y, and corners with 6 Y.", "Occupations of the d shells' natural orbitals, out of 1 for each spin, with U = 2.7 eV on Mo: Mo1, majority 0.98, 0.97 × 2, 0.30 × 2 and minority 0.26 × 2, 0.11 × 3; Mo2, majority 0.98 × 3, 0.29 × 2 and minority 0.25 × 2, 0.10 × 2, 0.09."]}, "run_times": {"relaxation_and_ground_state": ["The learned potential PET-MAD, first guess at the structure, which DFT may not use (20 atoms): 14 s on 4 vCPUs (AMD EPYC).", "Our DFT code, r²SCAN+U single point, 2 runs (20 atoms, 54 k-points, spin-polarised): 50 s to 2.1 min each on 4 vCPUs (AMD EPYC).", "Our DFT code, r²SCAN+U single point (20 atoms, 54 k-points, spin-polarised): 2.9 min on 16 vCPUs (AMD EPYC).", "Our DFT code, r²SCAN+U search for the lowest filling of the orbitals (20 atoms, 3×3×3 k-mesh, spin-polarised, light settings): 9.3 min on 4 vCPUs (AMD EPYC).", "Our DFT code, r²SCAN+U single point, 6 runs (20 atoms): from 14 s (36 k-points, light settings) to 65 s (54 k-points, spin-polarised) on 4 vCPUs (AMD EPYC), summing to 4.5 min.", "Our DFT code, r²SCAN+U single point, 11 runs (spin-polarised): from 9 s (20 atoms, 36 k-points, light settings) to 2.5 min (80 atoms, 32 k-points) on 16 vCPUs (AMD EPYC), summing to 7.6 min.", "Our DFT code, r²SCAN+U single point, with its SCF unconverged (20 atoms, 54 k-points, spin-polarised): 3.8 min on 4 vCPUs (AMD EPYC).", "Our DFT code, r²SCAN+U relaxation, 6 runs (spin-polarised): from 8 s (20 atoms, 3×3×3 k-mesh, 5 steps) to 2.2 min (40 atoms, 4×4×4 k-mesh, 2 steps) on 16 vCPUs (AMD EPYC), summing to 5.9 min.", "Our DFT code, r²SCAN+U single point with band energies, 2 runs (40 atoms, 4×4×4 k-mesh, spin-polarised): 99 s (bands at 29 k-points) and 3.3 min (bands at 106 k-points) on 16 vCPUs (AMD EPYC).", "Together these used 7.1 vCPU-hours."]}}